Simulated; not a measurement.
{"property": "hyperfine couplings of a paramagnetic defect, as ESR and ENDOR would see them", "host": "α-Al₂O₃", "formula": "Al2O3", "defect": "Ga on a site of Al next to Si on a site of Al", "symbol": "Ga_Al–Si_Al", "charge": 0, "spin_S": "1/2", "method": "Every coupling is calculated by DFT, and not measured, in the plane-wave PAW program VASP 6.6.1 (a patched build), with the tensors as in Szász, Hornos, Marsman and Gali (Phys. Rev. B 88, 075202). Each is under its method's name: the screened hybrid HSE06; DD-PBE0, an unscreened hybrid with a share of 1/ε∞ = 0.322 of exact exchange (with ε∞ from r²SCAN in our DFT code); the meta-GGA r²SCAN; or the GGA PBEsol. With less exact exchange a trapped carrier tends to spread further. The cell has 190 sites, on r²SCAN's lattice from our DFT code, with the Γ point alone, a cutoff of 405 eV and the PAW files Al_GW, Ga_d_GW, O and Si_GW. The starting structure and the spin came from an earlier search over sites, shapes and spins, in r²SCAN and HSE06 in our DFT code. HSE06 relaxed it at that spin, aiming at forces under 0.05 eV/Å. Each method was then made self-consistent at that one structure and spin, from HSE06's orbitals. The contact term includes VASP's perturbative term for the core's polarisation at O, which VASP finds with a GGA's potential in every method. It leaves out the frozen core's polarisation at Al, Ga and Si. The calculation is scalar-relativistic, with no spin–orbit coupling, and so has no g shift and no orbital term. It has no vibrations either. Nuclear spins, moments and abundances are from EasySpin's table, after Stone (IAEA INDC(NDS)-0658 and 0650).", "lab_check": "For nuclei other than transition-metal guests' own, the method passed its check against 73 measured couplings of 45 centres: HSE06's median error in a coupling's size was 7%, with 65 within 30%. DD-PBE0's was 7%, r²SCAN's 10% and PBEsol's 19%. HSE06's median error in 16 measured quadrupole couplings' sizes was 8%, and 58 of 71 centres had the point group of their source's model. Signs weren't checked, and many of the measured values were read from abstracts or from others' tables. Another 8 measured centres have no finished calculation.", "known_error": "In tests in HSE06 on a few centres, the largest coupling of the atom with the most spin changed by up to 7% in a cell twice as large (5 centres, in SiC, AlN, Si₃N₄ and HfO₂), by up to 3% with a higher cutoff and finer grids (9 centres), and by under 1% when relaxed further (10). In the first two of those tests, weaker couplings changed by up to 11% and 6%. All of those were at the Γ point. For five more centres in smaller cells of InGaZnO₄, In₂O₃ and ZnO, three of them at a mean-value point, the higher cutoff and finer grids changed none by over 4%. In narrower gaps the spin reaches further, and the errors are larger: for Se⁺ in Si, in PBEsol, 512 sites on a mesh changed the nearest Si's coupling by about 20%, and a weaker one by over a factor of two. Each PAW file was tested on a few small radicals or free ions, against all-electron X2C in PySCF in the same functional, with the coupling's operator by our own code. Each isotope below has VASP's error in a for the worst test with s-like spin, and for the worst with pure p or d spin, whose a comes from polarisation alone, where there was such a test. Those errors are percentages of the all-electron HSE06 value, and a positive one lies on the side away from zero. With p or d spin, much of r²SCAN's and PBEsol's difference from HSE06 in a is this error in the core's treatment, so b and the atoms' spins compare the functionals more fairly. The field gradients weren't tested in that way. Quadrupole couplings of B, Zn, Ga, Ge and In may be somewhat off. Searching 61 defects again, with three times the random moves, found a lower state at 7 of their 183 stable charges (4%).", "definitions": "Couplings are for H = S·A·I, with the state's whole spin S, and include the sign of the isotope's magnetic moment. The isotropic part a is the contact term. The axial part b is half of the dipolar principal value of largest size, so an axial tensor has a + 2b along its axis and a − b across it. At g = 2, 28.0 MHz splits a line by 1 mT. Vzz is the electric field gradient's principal value of largest size, and η is |Vxx − Vyy|/|Vzz|. In the methods other than HSE06, b and Vzz are from the principal values whose axes lie nearest to HSE06's. An atom's spin is the net spin, in electrons, of all the space that is nearer to it than to any other atom, so a vacancy's is shared among its neighbours. The parts by angular momentum are those within its PAW sphere, which misses much of a diffuse orbital and can take in some of a neighbour's. Places are in Å from the defect's middle. They and the axes are in the Cartesian frame of the primitive cell below. A small v is a vacancy.", "notes": ["In the search this charge was never the lowest, at any Fermi level in the gap, so it would be seen only out of equilibrium, as after light or irradiation.", "The quadrupole coupling of Al may be somewhat too small, through its PAW file."], "structure_in_HSE06": {"in_words": "One Si lies on a 6-fold site of Al, with 6 O at 1.81 to 1.82 Å. One Ga lies 0.38 Å from a 6-fold site of Al, with 6 O at 1.96 to 2.36 Å. Those two atoms are 2.90 Å apart.", "atoms_as_element_x_y_z_spin": ["Si 0.00 0.00 1.45 0.00", "Ga 0.00 0.00 -1.45 0.45", "O 0.71 -1.29 0.39 0.04", "O 0.76 1.26 0.39 0.04", "O -1.47 0.03 0.39 0.04", "O 1.56 -0.10 2.39 0.00", "O -0.86 -1.30 2.39 0.00", "O -0.70 1.40 2.39 0.00", "O -1.05 1.58 -1.94 0.11", "O 1.90 0.12 -1.95 0.11", "O -0.85 -1.70 -1.95 0.11"]}, "spin_on_all_atoms_by_element": {"HSE06": {"Al": 0.03, "Ga": 0.45, "O": 0.53, "Si": 0.0}, "DD-PBE0": {"Al": 0.02, "Ga": 0.45, "O": 0.53, "Si": 0.0}, "r²SCAN": {"Al": 0.03, "Ga": 0.44, "O": 0.53, "Si": 0.0}, "PBEsol": {"Al": 0.06, "Ga": 0.39, "O": 0.55, "Si": 0.0}}, "isotopes": {"⁶⁹Ga": {"I": "3/2", "γ/2π_MHz/T": 10.248, "Q_barn": 0.171, "natural_abundance_percent": 60.108, "tests_on_radicals": {"with s-like spin": {"all_electron_a_in_HSE06_MHz": 1783, "VASP's_error_percent": {"HSE06": -1, "r²SCAN": -3, "PBEsol": 0}}, "with pure p spin": {"all_electron_a_in_HSE06_MHz": -310, "VASP's_error_percent": {"HSE06": 22, "r²SCAN": 31, "PBEsol": 5}}, "VASP's_error_in_b_in_HSE06_percent": -2}}, "²⁹Si": {"I": "1/2", "γ/2π_MHz/T": -8.465, "natural_abundance_percent": 4.6832, "tests_on_radicals": {"with s-like spin": {"all_electron_a_in_HSE06_MHz": -416, "VASP's_error_percent": {"HSE06": 1, "r²SCAN": -5, "PBEsol": 2}}, "with pure p spin": {"all_electron_a_in_HSE06_MHz": -145, "VASP's_error_percent": {"HSE06": 3, "r²SCAN": -15, "PBEsol": 8}}, "VASP's_error_in_b_in_HSE06_percent": -1}}, "¹⁷O": {"I": "5/2", "γ/2π_MHz/T": -5.774, "Q_barn": -0.0256, "natural_abundance_percent": 0.038, "tests_on_radicals": {"with s-like spin": {"all_electron_a_in_HSE06_MHz": -275, "VASP's_error_percent": {"HSE06": 3, "r²SCAN": 15, "PBEsol": 6}}, "with pure p spin": {"all_electron_a_in_HSE06_MHz": -58.8, "VASP's_error_percent": {"HSE06": 5, "r²SCAN": 69, "PBEsol": 19}}, "VASP's_error_in_b_in_HSE06_percent": 2}}, "²⁷Al": {"I": "5/2", "γ/2π_MHz/T": 11.103, "Q_barn": 0.1466, "natural_abundance_percent": 100.0, "tests_on_radicals": {"with s-like spin": {"all_electron_a_in_HSE06_MHz": 640, "VASP's_error_percent": {"HSE06": -1, "r²SCAN": -5, "PBEsol": 0}}, "with pure p spin": {"all_electron_a_in_HSE06_MHz": -118, "VASP's_error_percent": {"HSE06": 4, "r²SCAN": 11, "PBEsol": -4}}, "VASP's_error_in_b_in_HSE06_percent": 0}}}, "about_the_shells": "No symmetry was imposed on the runs. The approximate point group has those of the crystal's operations that keep the nearby atoms within 0.07 Å (0.2 Å in a flexible network, if its bonds match), and the main spins and their couplings within 15%, in HSE06 or on a mesh if one was run. Spins and tensors are averaged over it, since the supercell and its k-point often have less symmetry than the defect. Where they split like nuclei by more than that, the group found is too low. A shell is the nuclei of one element that lie about as far from the defect's middle and whose principal values match within about 5% of the largest, by symmetry or by chance. Its values are their mean, and its place, neighbours and axis are those of one of them. Only the defect's own atoms, those with the most spin and the most strongly coupled are given, and none that lies nearly as close to the defect's image in the next cell. The values are for one frozen structure, whose spin can be gathered on fewer atoms than ESR finds. A real centre that hops or tunnels between like distortions shows their average, and one on another of the host's sites may differ.", "approximate_point_group": "C3", "shells": [{"nucleus": "⁶⁹Ga", "count": 1, "role": "the defect's own and the one with the most spin in HSE06", "place_Å": "0.00 0.00 -1.45", "neighbours": "3 O at 1.96 Å", "spin_on_each_atom": {"HSE06": 0.446, "DD-PBE0": 0.453, "r²SCAN": 0.44, "PBEsol": 0.391}, "spin_in_its_sphere_in_HSE06": {"s": 0.422, "p": 0.006, "d": 0.005}, "isotropic_a_MHz": {"HSE06": 9008, "DD-PBE0": 9267, "r²SCAN": 8888, "PBEsol": 7766}, "axial_b_MHz": {"HSE06": 6.77, "DD-PBE0": 7.41, "r²SCAN": 6.62, "PBEsol": 4.57}, "principal_values_in_HSE06_MHz": [9021, 9001, 9001], "quadrupole_coupling_eQVzz/h_MHz": {"HSE06": 34.2, "DD-PBE0": 34.2, "r²SCAN": 34.4, "PBEsol": 34.0}, "η_in_HSE06": 0.0}, {"nucleus": "²⁹Si", "count": 1, "role": "the defect's own", "place_Å": "0.00 0.00 1.45", "from_the_nearest_atom_with_the_most_spin_Å": 2.9, "neighbours": "6 O at 1.81 to 1.82 Å", "spin_on_each_atom": {"HSE06": -0.001, "DD-PBE0": -0.001, "r²SCAN": -0.001, "PBEsol": 0.0}, "spin_in_its_sphere_in_HSE06": {"p": -0.001}, "isotropic_a_MHz": {"HSE06": 3.35, "DD-PBE0": 3.5, "r²SCAN": 2.83, "PBEsol": 1.27}, "axial_b_MHz": {"HSE06": -0.47, "DD-PBE0": -0.48, "r²SCAN": -0.45, "PBEsol": -0.45}, "principal_values_in_HSE06_MHz": [3.83, 3.83, 2.41], "axis_of_b_in_HSE06": "0.00 0.00 1.00"}, {"nucleus": "¹⁷O", "count": 3, "place_Å": "-1.05 1.58 -1.94", "from_the_nearest_atom_with_the_most_spin_Å": 1.96, "neighbours": "3 Al at 1.81 to 1.91 Å and 1 Ga at 1.96 Å", "spin_on_each_atom": {"HSE06": 0.112, "DD-PBE0": 0.113, "r²SCAN": 0.112, "PBEsol": 0.108}, "spin_in_its_sphere_in_HSE06": {"s": 0.018, "p": 0.08}, "isotropic_a_MHz": {"HSE06": -169, "DD-PBE0": -173, "r²SCAN": -169, "PBEsol": -154}, "core's_part_of_a_in_HSE06_MHz": 11.6, "axial_b_MHz": {"HSE06": -17.4, "DD-PBE0": -17.8, "r²SCAN": -17.4, "PBEsol": -16.0}, "principal_values_in_HSE06_MHz": [-204, -151, -151], "axis_of_b_in_HSE06": "-0.56 0.81 -0.17", "quadrupole_coupling_eQVzz/h_MHz": {"HSE06": 1.78, "DD-PBE0": 1.78, "r²SCAN": 1.72, "PBEsol": 1.73}, "η_in_HSE06": 0.73}, {"nucleus": "¹⁷O", "count": 3, "place_Å": "-1.47 0.03 0.39", "from_the_nearest_atom_with_the_most_spin_Å": 2.36, "neighbours": "1 Si at 1.81 Å and 2 Al at 1.83 to 1.88 Å", "spin_on_each_atom": {"HSE06": 0.038, "DD-PBE0": 0.038, "r²SCAN": 0.037, "PBEsol": 0.038}, "spin_in_its_sphere_in_HSE06": {"s": 0.005, "p": 0.022}, "isotropic_a_MHz": {"HSE06": -45.7, "DD-PBE0": -45.7, "r²SCAN": -47.0, "PBEsol": -45.9}, "core's_part_of_a_in_HSE06_MHz": 3.24, "axial_b_MHz": {"HSE06": -5.03, "DD-PBE0": -5.13, "r²SCAN": -4.92, "PBEsol": -4.76}, "principal_values_in_HSE06_MHz": [-55.8, -40.7, -40.6], "axis_of_b_in_HSE06": "-0.50 0.10 0.86", "quadrupole_coupling_eQVzz/h_MHz": {"HSE06": 3.74, "DD-PBE0": 3.78, "r²SCAN": 3.58, "PBEsol": 3.39}, "η_in_HSE06": 0.85}, {"nucleus": "¹⁷O", "count": 3, "place_Å": "3.90 1.42 -1.90", "from_the_nearest_atom_with_the_most_spin_Å": 4.17, "neighbours": "4 Al at 1.82 to 2.02 Å", "spin_on_each_atom": {"HSE06": 0.005, "DD-PBE0": 0.005, "r²SCAN": 0.005, "PBEsol": 0.006}, "spin_in_its_sphere_in_HSE06": {"s": 0.001, "p": 0.003}, "isotropic_a_MHz": {"HSE06": -8.96, "DD-PBE0": -8.24, "r²SCAN": -10.2, "PBEsol": -12.9}, "core's_part_of_a_in_HSE06_MHz": 0.29, "axial_b_MHz": {"HSE06": -0.68, "DD-PBE0": -0.68, "r²SCAN": -0.72, "PBEsol": -0.71}, "principal_values_in_HSE06_MHz": [-10.3, -8.29, -8.25], "axis_of_b_in_HSE06": "0.79 0.59 0.14", "quadrupole_coupling_eQVzz/h_MHz": {"HSE06": 2.19, "DD-PBE0": 2.19, "r²SCAN": 2.07, "PBEsol": 2.04}, "η_in_HSE06": 0.91}, {"nucleus": "¹⁷O", "count": 3, "place_Å": "0.92 -1.38 -4.06", "from_the_nearest_atom_with_the_most_spin_Å": 3.09, "neighbours": "4 Al at 1.86 to 2.00 Å", "spin_on_each_atom": {"HSE06": 0.007, "DD-PBE0": 0.007, "r²SCAN": 0.007, "PBEsol": 0.007}, "spin_in_its_sphere_in_HSE06": {"s": 0.001, "p": 0.001}, "isotropic_a_MHz": {"HSE06": -7.5, "DD-PBE0": -7.04, "r²SCAN": -8.2, "PBEsol": -9.98}, "core's_part_of_a_in_HSE06_MHz": 0.13, "axial_b_MHz": {"HSE06": -0.61, "DD-PBE0": -0.63, "r²SCAN": -0.69, "PBEsol": -0.53}, "principal_values_in_HSE06_MHz": [-8.72, -6.9, -6.87], "axis_of_b_in_HSE06": "-0.36 0.53 0.77", "quadrupole_coupling_eQVzz/h_MHz": {"HSE06": 2.26, "DD-PBE0": 2.27, "r²SCAN": 2.17, "PBEsol": 2.1}, "η_in_HSE06": 0.43}, {"nucleus": "²⁷Al", "count": 3, "place_Å": "0.00 2.76 1.11", "from_the_nearest_atom_with_the_most_spin_Å": 3.77, "neighbours": "6 O at 1.83 to 2.00 Å", "spin_on_each_atom": {"HSE06": 0.002, "DD-PBE0": 0.002, "r²SCAN": 0.002, "PBEsol": 0.002}, "spin_in_its_sphere_in_HSE06": {"s": 0.001}, "isotropic_a_MHz": {"HSE06": 6.73, "DD-PBE0": 5.85, "r²SCAN": 7.38, "PBEsol": 10.8}, "axial_b_MHz": {"HSE06": 0.35, "DD-PBE0": 0.35, "r²SCAN": 0.33, "PBEsol": 0.32}, "principal_values_in_HSE06_MHz": [7.43, 6.59, 6.17], "axis_of_b_in_HSE06": "-0.42 0.84 0.35", "quadrupole_coupling_eQVzz/h_MHz": {"HSE06": -3.27, "DD-PBE0": -3.3, "r²SCAN": -3.11, "PBEsol": -3.1}, "η_in_HSE06": 0.95}, {"nucleus": "²⁷Al", "count": 3, "place_Å": "-2.40 1.42 -3.24", "from_the_nearest_atom_with_the_most_spin_Å": 3.31, "neighbours": "6 O at 1.84 to 2.01 Å", "spin_on_each_atom": {"HSE06": 0.001, "DD-PBE0": 0.001, "r²SCAN": 0.001, "PBEsol": 0.002}, "isotropic_a_MHz": {"HSE06": 5.0, "DD-PBE0": 3.98, "r²SCAN": 5.83, "PBEsol": 9.58}, "axial_b_MHz": {"HSE06": 0.56, "DD-PBE0": 0.56, "r²SCAN": 0.54, "PBEsol": 0.52}, "principal_values_in_HSE06_MHz": [6.11, 4.69, 4.2], "axis_of_b_in_HSE06": "0.73 0.09 0.68", "quadrupole_coupling_eQVzz/h_MHz": {"HSE06": -5.2, "DD-PBE0": -5.26, "r²SCAN": -4.99, "PBEsol": -4.95}, "η_in_HSE06": 0.3}], "agreement_between_methods": {"about": "Each is against HSE06. The overlap is 1 − Σ|s − s′|/Σ(|s| + |s′|) over all atoms, and is 1 where their spins are the same. The counts and the mean are over the shells above that have a principal value of 5 MHz or more in HSE06, and the mean is of the changes' sizes, in the principal value whose axis lies nearest to that of HSE06's largest.", "DD-PBE0": {"overlap_of_the_atoms'_spins": 0.99, "shells_with_the_same_sign_of_a": "7 of 7", "same_strongest_shell": true, "mean_change_in_the_largest_principal_value_percent": 7}, "r²SCAN": {"overlap_of_the_atoms'_spins": 0.99, "shells_with_the_same_sign_of_a": "7 of 7", "same_strongest_shell": true, "mean_change_in_the_largest_principal_value_percent": 7}, "PBEsol": {"overlap_of_the_atoms'_spins": 0.93, "shells_with_the_same_sign_of_a": "7 of 7", "same_strongest_shell": true, "mean_change_in_the_largest_principal_value_percent": 31}}, "host_crystal": {"space_group": "R-3c", "primitive_cell_Å": ["-4.7596 0.0000 0.0000", "2.3798 -4.1219 0.0000", "-2.3798 1.3740 4.3321"], "supercell_matrix": [[-2, -3, -1], [0, 2, -1], [3, 0, -1]], "nearest_image_Å": 12.7}, "run_times": ["a rough start in PBEsol or PBEsol+U, an HSE06 relaxation, and the couplings in HSE06 and then in the three other methods, in VASP (190 atoms): 4,930 s on 16 vCPUs (AMD EPYC)."]}